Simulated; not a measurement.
{"formula": "LaInIrO6", "space_group": "P-31c", "property": "dielectric response", "method": {"name": "r²SCAN finite displacements for the vibrations and the Born charges, by forces and Berry phases, and HSE06 perturbation theory for the electronic permittivity, at 0 K, in its magnetic order and averaged over that order's domains", "program": "dft", "known_error": "In our tests of this method on magnetic insulators in which HSE06 gave a value, most of them with a U, the electronic permittivity was typically 5% from the measured one (12 crystals, whose mean errors reached 10%), and the static one typically 7% (15, many measured at room temperature, whose mean errors reached 21%), but no tested crystal had a moment on a 4d or 5d metal."}, "notes": ["Perturbation theory here doesn't take r²SCAN with spin, so the electronic permittivity is HSE06's, on the same structure.", "The indices and the reflectance, at normal incidence, hold well below the gap and above the vibrations, and the polarisability is by Clausius and Mossotti's relation. A single permittivity is a mean over directions, and the single index and the reflectance follow from the mean electronic permittivity. The principal indices are listed lowest first, and the birefringence is their spread.", "Tensors have x along a and y in the plane of a and b, and a Born tensor is that of the atom at its site's listed position, with a row for each direction of the field.", "The listed frequencies are harmonic, at Γ and transverse, with each degenerate set given once. Stability away from Γ wasn't calculated.", "The values leave out spin–orbit coupling.", "The remaining notes are on the crystal's structure and ground state.", "The magnetic orders were compared without spin–orbit coupling, which is strong on Ir, and can change which is lowest.", "r²SCAN can choose the wrong magnetic order, or give one to a crystal that really has none."], "caution": "Some of these results are doubtful; see the notes after them.", "values": {"static_permittivity": 24.7, "electronic_permittivity": 5.66, "ionic_permittivity": 19.0, "refractive_index": 2.38, "principal_refractive_indices": [2.215, 2.458, 2.458], "birefringence": 0.243, "reflectance_below_the_gap": 0.167, "electronic_polarisability_Å3_per_formula_unit": 18.7, "static_permittivity_tensor": [[25.9, 0, 0], [0, 25.9, 0], [0, 0, 22.2]], "electronic_permittivity_tensor": [[6.04, 0, 0], [0, 6.04, 0], [0, 0, 4.91]], "born_charges_e": [{"site": "La", "mean": 5.13, "tensor": [[4.63, -1.1, 0], [1.1, 4.63, 0], [0, 0, 6.12]]}, {"site": "In", "mean": 3.37, "tensor": [[4.44, 0, 0], [0, 4.44, 0], [0, 0, 1.24]]}, {"site": "Ir", "mean": 6.94, "tensor": [[7.58, 0, 0], [0, 7.58, 0], [0, 0, 5.65]]}, {"site": "O", "mean": -2.57, "tensor": [[-2.32, -0.95, -0.46], [-0.75, -3.23, -1.31], [-0.13, -1.47, -2.17]]}], "infrared_active_frequencies_cm-1": [82, 91, 112, 115, 163, 227, 239, 287, 384, 430, 466, 523, 551, 551], "permittivity_that_each_adds": [1.2, 1.63, 3.0, 4.61, 0.51, 1.82, 0.31, 1.03, 0.59, 0.47, 2.32, 0.0, 0.75, 0.78], "other_optical_frequencies_cm-1": [72, 91, 100, 164, 188, 238, 277, 293, 297, 327, 395, 453, 478, 540, 541, 548, 570, 701, 701, 719], "highest_polar_longitudinal_frequency_cm-1": 705}, "structure": {"cell": {"a": 5.408, "c": 10.142}, "sites": [["La", "2b", 0, 0, 0], ["In", "2c", "1/3", "2/3", 0.25], ["Ir", "2d", "2/3", "1/3", 0.25], ["O", "12i", 0.0323, 0.3807, 0.6421]], "relaxed_in": "r²SCAN", "starting_structure": "a calculated one from the Alexandria database"}, "ground_state": {"method": "r²SCAN", "program": "dft", "energy_above_hull_meV_per_atom": 42, "magnetic_order": "antiferromagnetic", "kind_of_order_is_decided_in_this_method": false}, "notes_on_the_results": {"notes": ["Of the 19.0 that the ions add to the mean permittivity, 4.61 comes from the vibration at 115 cm⁻¹ (kinetic energy 73% La, 11% Ir and 10% O), 3.00 from that at 112 cm⁻¹ (46% La and 45% In) and 2.32 from that at 466 cm⁻¹ (89% O). The lowest vibration that adds 0.1 or more is at 82 cm⁻¹ (30% O, 28% Ir, 25% In and 18% La), and adds 1.20. The polar vibrations' mean frequency, weighted by what each adds and taken over inverse squares, is 134 cm⁻¹.", "The lowest optical vibration's kinetic energy is 46% Ir, 32% In and 22% O, and the highest one's 100% O.", "Where the gap without exact exchange is narrow or closed, as it is here, HSE06's electronic permittivity can be far off.", "The structure's symmetry forbids piezoelectricity.", "For comparison, the crystal was relaxed again and calculated wholly in PBEsol, with a U of 2.5 eV on Ir. Its volume there is 1.2% smaller. Its gap on the k-mesh is then 0.52 eV. That gives a mean electronic permittivity of 9.58 and a static one of 28.1, with the lowest vibration at 73 cm⁻¹. That relaxation, and any run in PBEsol with phonons or Berry phases, count in this record's times, but not in its values.", "The remaining notes are on the crystal's structure and ground state.", "The magnetic order is undecided, since the states that were compared may fill their orbitals differently.", "Without a U, the gap in r²SCAN of a compound with moments on an open d shell can be several times too narrow."]}, "run_times": {"this_property": ["r²SCAN finite-difference Γ-point phonons with their ground state (36 atoms, 54 k-points, spin-polarised): 26 min on 16 vCPUs (Intel Xeon).", "r²SCAN single point with Berry-phase polarisation, 28 runs (36 atoms, 112 k-points, spin-polarised): 30 s to 3.2 min each on 16 vCPUs (Intel Xeon), summing to 59 min.", "HSE06 single point (36 atoms, 16 k-points, spin-polarised): 98 s on 16 vCPUs (AMD EPYC).", "HSE06 DFPT permittivity and Born charges with their ground state (36 atoms, 16 k-points, further k-points of its own for the field's response, spin-polarised): 21 min on 32 vCPUs (Intel Xeon).", "PBEsol+U single point, 3 runs (36 atoms, spin-polarised): from 8 s (24 k-points) to 22 s (96 k-points) on 16 vCPUs (AMD EPYC), summing to 51 s.", "PBEsol+U relaxation (36 atoms, 45 k-points, spin-polarised, 6 steps): 27 s on 16 vCPUs (AMD EPYC).", "PBEsol+U single point with band energies, 3 runs (36 atoms, 84 k-points, spin-polarised): from 37 s (bands at 25 k-points) to 66 s (bands at 95 k-points) on 16 vCPUs (AMD EPYC), summing to 2.4 min.", "PBEsol+U DFPT Γ-point phonons, permittivity and Born charges with their ground state (36 atoms, 84 k-points, further k-points of its own for the field's response, spin-polarised): 22 min on 16 vCPUs (Intel Xeon).", "Together these used 41 vCPU-hours."]}}